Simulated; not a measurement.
{"formula": "SbSBr", "space_group": "Pnma", "property": "the gap in a hybrid whose exact exchange follows the crystal's screening at every distance", "method": {"name": "a range-separated dielectric-dependent hybrid, starting from the crystal as relaxed in r²SCAN+rVV10", "program": "dft", "run_in": "DD-RSH-CAM with spin–orbit coupling", "in_general": "DD-RSH-CAM (Chen et al., 2018, Phys. Rev. Materials 2, 073803) has full exact exchange at short range, and at long range a share 1/ε∞, by r²SCAN. Elements beyond Ni bring spin–orbit coupling, except beside some lanthanides. Zero-point motion is omitted. On 37 semiconductors without O or Cu, at measured cells, its mean error was 0.16 eV, and plain HSE06's 0.22. Many oxides' gaps are 0.5 to 1 eV too wide. The DFT code gives the permittivity, the screening and the levels. Our own scripts fit the range, and find the band edges, taking levels between the k-mesh's points from a like hybrid of shorter range."}, "caution": "Some of these results are doubtful; see the notes after them.", "values": {"band_gap_by_DD-RSH-CAM_in_eV": 2.53, "excess_of_the_least_direct_gap_over_the_band_gap_by_DD-RSH-CAM_in_eV": 0.19, "electronic_permittivity_by_r²SCAN": 7.51, "inverse_range_of_the_screening_in_Å⁻¹": 1.21}, "structure": {"cell": {"a": 8.332, "b": 3.948, "c": 9.774}, "sites": [["Sb", "4c", 0.1199, 0.25, 0.1331], ["S", "4c", 0.339, 0.25, 0.4531], ["Br", "4c", 0.0129, 0.25, 0.6762]], "relaxed_in": "r²SCAN+rVV10", "starting_structure": "a measured one from the Crystallography Open Database"}, "notes_on_the_results": {"notes": ["The DFT code calculated the crystal as relaxed in r²SCAN+rVV10, with no atom moved, and made its orbitals self-consistent in the dielectric-dependent hybrid DD-RSH-CAM. Here its share of exact exchange falls from 100% at short range to 13.3% at long range, and the rest is PBE's. The share is half way down when two electrons are 0.39 Å apart.", "The share at long range is the inverse of the electronic permittivity, which by perturbation theory in r²SCAN is 7.51, the mean of the principal values 5.77, 7.12 and 9.66. One share is a rough description of screening that differs so much by direction.", "The inverse range, μ = 1.21 Å⁻¹, is fitted to the screening, as calculated at 1344 wavevectors in the random-phase approximation on r²SCAN's bands.", "Band gap in DD-RSH-CAM, with spin–orbit coupling: 2.53 eV, indirect, from a point near k = (0, 0.23, 0) to a point near k = (0.25, 0, 0.33). The least direct gap is 2.72 eV, at a point near k = (0.21, 0, 0.37). Without the coupling the band gap is 2.60 eV. The change that the coupling makes was found on a coarser k-mesh. Here k is in the reciprocal axes of the conventional cell."]}, "run_times": {"this_calculation": ["r²SCAN DFPT permittivity and Born charges with their ground state (12 atoms, 60 k-points, further k-points of its own for the field's response): 17 s on 16 vCPUs (Intel Xeon).", "RPA@r²SCAN dielectric matrix at one q-point with its ground state (12 atoms, 2 k-points, 1,341 empty bands, 150 eV screening cutoff): 33 s on 16 vCPUs (Intel Xeon).", "DD-RSH-CAM single point, 2 runs (12 atoms): 25 s (12 k-points) and 49 s (32 k-points) on 16 vCPUs (Intel Xeon).", "DD-RSH-CAM's screened stand-in single point with band energies, 2 runs (12 atoms): 50 s (12 k-points, bands at 6 k-points) and 1.7 min (32 k-points, bands at 4 k-points) on 16 vCPUs (Intel Xeon).", "r²SCAN+SOC single point with band energies (12 atoms, 20 k-points, with a search for the band edges over many further k-points): 13 s on 16 vCPUs (Intel Xeon).", "DD-RSH-CAM+SOC single point (12 atoms, 12 k-points): 4.3 min on 16 vCPUs (Intel Xeon).", "DD-RSH-CAM's screened stand-in+SOC single point with band energies (12 atoms, 12 k-points, bands at 4 k-points): 7.2 min on 16 vCPUs (Intel Xeon).", "Together these used 4.4 vCPU-hours."]}}